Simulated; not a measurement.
{"film": "amorphous In–Ga–Zn oxide (In:Ga:Zn = 1:1:2)", "defect": "one added Cl", "series": "Added Cl atoms in amorphous In–Ga–Zn oxide (In:Ga:Zn = 1:1:2), from site to site", "method": "Plane-wave PAW DFT in our DFT code, at the one k-point (¼, ¼, ¼) and at the film's own fixed lattice. r²SCAN found the structures, with the middle of a smooth cutoff at 330 eV in the searches and then at 540 eV. HSE06, DD-PBE0 and HISS are single points at those structures, at 510 eV. DD-PBE0 has 1/ε∞ = 0.28 of exact exchange, by the film's calculated ε∞, and HISS is a double range-separated hybrid. An even number of electrons was relaxed without spin, and then tested for a lower magnetic state in r²SCAN, but not in the hybrids. \"HSE06, relaxed\" is no single point, but has each structure converged again in HSE06. At each charge DFT relaxed starting structures about the site. Where a first round of those gave a form of the wanted sort, with an even number of electrons, a learned potential proposed more. The lowest form of that sort was taken, which needn't be the lowest in the cell. Where hops were searched, it then settled, step by step, into any lower minimum that it reaches with its charge kept, either over less than 0.2 eV or, if that minimum is no hop away, by a way no higher than its lowest hop. The film wasn't annealed about it. Only the ion Cl⁻ was searched, between the film's atoms or in the place of an O that it pushes out. The first starts lay within about 3.5 Å of the chosen O, and were followed wherever they relaxed to. A formation energy has the Fermi level at the same method's conduction edge, counts Cl from ½Cl₂ at rest, and has Kumagai and Oba's correction for a charge's images. The edges are from a 2×2×2 mesh through Γ. Electrons that spread over more than a quarter of the atoms are the band's, and give no value. Atoms' charges and spins, lengths and harmonic wavenumbers are r²SCAN's, the last with all but the defect's own atoms held. A free energy adds the ideal gases, those atoms' modes and an O₂'s spin states, less the chosen O's three modes for each O of the film that those atoms include or replace, and no other change in the film's vibrations or edges. To see whether the glass itself had relaxed, each of r²SCAN's forms was undone and relaxed, which can miss a gain. A form one hop away wasn't, and may include one. It's the end of a hop that was recorded, and others may end lower. In, Ga and Zn count as bonded to O, F or N within 2.65, 2.35 and 2.5 Å, and to Cl within 0.35 more. Two anions are bonded within 2.1 Å, or 2.3 with Cl. A metal's count of O leaves out an added O₂. Its bond to O is broken or made if it passes that length by 0.15 Å on both sides. Coordinates are in Å from the middle of the defect's anions, or from the O that has most of a lone hole, as are a form's distances to the chosen site and to other forms. The film's change leaves out any atom that is added or taken out, with its bonds.", "film's_making": "The film is modelled by 8 cubic, periodic and stoichiometric cells of 162 atoms, with no surface and no hydrogen of their own. A learned potential cooled each from a melt, at 30 K/ps from 1,900 to 700 K, at no pressure. Most compositions were cooled more slowly, but those like this one then tend to crystallise. r²SCAN relaxed the cells to zero pressure, though a cube keeps a shear stress of about 1 GPa, and aged them: it put a vacancy (neutral, and +2) or a proton at each O, or a hydride beside each metal atom, relaxed, undid that and relaxed again, and kept any form that was over 0.04 eV lower with no O–O or metal–metal bond. A wider search can still find lower ones. A sputtered or ALD film isn't made so, and its structure may differ.", "known_errors": "At 30 sites of ten such defects in three compositions, r²SCAN's search was repeated with up to twice the starts and other random shakes. Of their 55 forms, 51 kept their energy within 0.05 eV. The other four differed by 0.3 to 0.5 eV (20 to 35% of r²SCAN's mean gap), two each way, so a search can miss a lower form. In cells four times as large, relaxed again in r²SCAN at the lower cutoff and with no new search, 55 formation energies moved by 0.13 eV, and 39 levels by 0.12 (root mean squares; both about 9% of that gap). Those of charged added O, of two holes and of two trapped electrons moved by up to 0.5. At the same structures, 16 r²SCAN levels differed in VASP by 0.04 eV, and 47 formation energies by 0.08 (root mean squares; 3 and 6% of that gap).", "lab_check": "No energy or level of this defect in an amorphous film was compared with a measurement, so those and their trends with composition are unchecked. In crystals, the enthalpies of making ZnCl₂, GaCl₃ and InCl₃ from their metals' oxides and Cl₂, with O₂ given off, were compared with measured ones, at 298 K and with r²SCAN's harmonic modes. HSE06's were 0.06 eV off for each Cl (a root mean square; 25% of these small enthalpies), within our bar of 0.2 eV, r²SCAN's 28%, DD-PBE0's 24% and HISS's 9%. HSE06's changes between metals were off by 12% of the measured changes, within our bar of 50%. None has dispersion, which would lower these open crystals, so errors may cancel there. HSE06's gap of amorphous InGaZnO₄ is 21% under measured ones, and DD-PBE0's and HISS's are 8 to 9% over.", "cell": {"atoms": "In18 Ga18 Zn36 O90", "side_Å": 12.8, "film's_density_g/cm³": 5.67}, "site": "cell 6, site 116, an O that was chosen at random, apart from its cell's others", "cell's_gap_eV": {"r²SCAN": 1.37, "HSE06": 2.51, "DD-PBE0": 3.5, "HISS": 3.43, "HSE06, relaxed": 2.55}, "calculated_static_permittivity_in_the_correction": 11.5, "charges": [{"charge": "−1", "starting_structures": "45", "it_is": "a chloride ion", "its_anions": [{"atom": "Cl", "its_metals_(and_how_many_O_each_has)": "Zn at 2.46 Å (3 O), Zn at 2.56 Å (4 O), Zn at 2.61 Å (4 O), In at 2.72 Å (5 O)", "Bader_charge_e": -0.69}], "from_the_chosen_site_Å": 3.0, "film's_change": {"furthest_move": "O by 0.33 Å", "bonds_broken": "1 Zn–O"}, "atoms_within_3.5_Å_xyz": "Cl 0.00 0.00 0.00; Zn -1.21 -0.22 2.13; Zn 1.09 1.80 1.45; Zn -1.61 -0.45 -2.00; In 1.13 -2.41 -0.56; O -0.34 -1.96 -1.98; Zn -1.89 2.30 0.17; O 0.06 3.00 0.12; O 0.10 1.01 2.85; O 2.76 1.00 0.74; O -2.03 1.40 -1.80; O -2.65 0.84 1.35; O 1.84 -2.11 1.36; O 2.22 1.28 -2.17; O -2.93 -1.44 -0.79; Ga 3.29 0.19 -1.00; O 2.55 -1.34 -1.97", "its_own_atoms'_wavenumbers_cm⁻¹": [255, 200, 166], "formation_energy_eV": {"r²SCAN": -0.94, "HSE06": -0.79, "DD-PBE0": -1.26, "HISS": -1.33, "HSE06, relaxed": -0.82}, "of_which_the_images'_correction_in_r²SCAN_eV": 0.13, "to_add_for_a_free_energy_eV": {"against": "1 bar of Cl₂", "100 °C": 0.35}}], "note_on_the_runs": "A run of rough relaxations has up to four, with the time of all and the steps of the longest.", "run_times": ["rough r²SCAN relaxations of a search, in our DFT code, 13 runs (162 to 163 atoms): 69 to 1,187 s each on 4 vCPUs (AMD EPYC, Intel Xeon).", "relaxations with a learned potential, and not DFT (163 atoms): 6 s on one shared H100.", "r²SCAN relaxation and single point, in our DFT code (163 atoms): 479 s on 8 vCPUs (Intel Xeon).", "single points in HSE06, DD-PBE0, HISS, with the search for lower states, in our DFT code (163 atoms): 54 s on one H100.", "HSE06 relaxation and single point, in our DFT code (163 atoms): 23 s on one H100.", "r²SCAN force constants by finite differences, in our DFT code, 2 runs (162 to 163 atoms): 219 to 386 s each on 8 vCPUs (AMD EPYC, Intel Xeon).", "the molecule Cl₂ in each method, with its modes, in our DFT code (2 atoms): 194 s on 8 vCPUs (Intel Xeon).", "rough r²SCAN relaxations of a search, in our DFT code (162 atoms): 96 s on 8 vCPUs (Intel Xeon).", "r²SCAN relaxation and single point, in our DFT code (162 atoms): 12 s on one H200.", "single points in HSE06, DD-PBE0, HISS, with the search for lower states, in our DFT code (162 atoms): 47 s on one H200.", "HSE06 relaxation and single point, in our DFT code (162 atoms): 20 s on one H200.", "single points in r²SCAN, HSE06, DD-PBE0, HISS, with the search for lower states, in our DFT code (162 atoms): 113 s on one H200.", "single points in HSE06, with the search for lower states, in our DFT code (162 atoms): 34 s on one H200."]}